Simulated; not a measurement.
{"formula": "CaLa5In3", "space_group": "P-62m", "property": "surface energy and work function", "of": {"face": "(1 0 -1 1)", "terminations": ["Ca, with LaIn at 0.42 Å beneath it as cut", "In, with La at 0.09 Å beneath it as cut"]}, "method": {"name": "r²SCAN on a slab", "program": "dft", "known_error": "In our r²SCAN tests on four faces of Fe and Ni, work functions were 0.25 to 1.0 eV too low, and Fe's mean surface energy matched measurement; other magnets' are untested."}, "notes": ["The slab was started in the crystal's magnetic order, and no other was tried at the face.", "The surface stress is rough: in our test on one face of a metal, it went from 0.8 to 1.9 N/m with the mesh and the thickness.", "The moments are sizes, for each element's outermost atoms, however deep those lie. Each is within a sphere whose radius is about 0.4 of its atom's shortest bond, so a change in that bond at the face changes the value by that alone.", "The slab's two sides differ, so its energy and stress are their means, and any pair of numbers is in the order of the terminations.", "The slab is bare and stoichiometric. A learned potential (PET-OMat) chose its cut and starting positions, from which r²SCAN relaxed it, with its middle held. A reconstruction may have been missed, and no other thickness was tried."], "caution": "Some of these results are doubtful; see the notes after them.", "structure": {"cell": {"a": 9.834, "c": 7.078}, "sites": [["Ca", "2e", 0, 0, 0.2457], ["La", "3f", 0.3415, 0, 0], ["La", "3g", 0.6744, 0, 0.5], ["La", "4h", "1/3", "2/3", 0.2744], ["In", "3f", 0.6748, 0, 0], ["In", "3g", 0.3362, 0, 0.5]], "relaxed_in": "r²SCAN", "starting_structure": "a calculated one from the Alexandria database", "slab": {"atoms": 72, "thickness_A": 10.9, "surface_cell": {"a": 9.83, "b": 22.15, "gamma": 90.0}}}, "values": {"mean_surface_energy_J_per_m2": 0.89, "work_function_eV": [2.88, 3.09], "mean_tensile_surface_stress_averaged_over_directions_N_per_m": 0.7, "outer_atoms_move_out_from_slab_middle_A": [{"Ca": 0.19}, {"In": -0.38}], "moment_within_spheres_of_topmost_atoms_μB": [{"La": 0.19}, {"La": 0.15}], "their_moment_within_spheres_in_the_crystal_μB": [{"La": 0.15}, {"La": 0.09}]}, "ground_state": {"method": "r²SCAN", "program": "dft", "energy_above_hull_meV_per_atom": 0, "magnetic_order": "ferromagnetic"}, "notes_on_the_results": {"notes": ["Those differ slightly, which adds to the error of any difference between the runs, and can by itself fail a check.", "Relaxing moves Ca atoms by up to 1.1 Å, so the values are of a face that has rearranged, and may no longer end as it was cut.", "The cut breaks 14.7 La–In (3.26 to 3.85 Å), 7.3 La–La (3.19 to 3.88 Å), 4.6 Ca–In (3.64 to 3.76 Å), 4.6 Ca–La (3.67 to 3.78 Å) and 0.9 Ca–Ca (3.60 Å) bonds per nm², for the two new faces together.", "Another cut of this face gives 0.89 J/m².", "Another cut of this face gives 0.91 J/m².", "The remaining notes are on the crystal's structure and ground state.", "The crystal's relaxation began in space group P6_3/mcm with 18 atoms in the primitive cell, and didn't keep that symmetry.", "DFT often gives a metal weak moments that the real one lacks, so this one's may not be real."]}, "run_times": {"this_property": ["The learned potential PET-OMat, first guess at the structure, which DFT may not use (36 atoms): 11 s on 4 vCPUs (AMD EPYC).", "The learned potential PET-OMat, screening and relaxations of candidate slabs, 4 runs: from 80 s (at most 96 atoms, 1 face) to 3.2 min (at most 96 atoms, 4 faces) on 16 vCPUs (AMD EPYC), summing to 8.9 min.", "r²SCAN relaxation in a fixed cell (72 atoms, 12 k-points, spin-polarised, cell with vacuum, 5 steps): 4.1 h on 16 vCPUs (AMD EPYC).", "r²SCAN single point, 7 runs (spin-polarised): from 4.4 min (72 atoms, 120 k-points) to 17 min (72 atoms, 18 k-points, cell with vacuum) on 32 vCPUs, summing to 72 min.", "r²SCAN single point, 3 runs (36 atoms, spin-polarised): from 87 s (180 k-points) to 3.6 min (36 k-points, cell with vacuum) on 16 vCPUs, summing to 8.4 min.", "r²SCAN relaxation in a fixed cell (36 atoms, 16 k-points, spin-polarised, cell with vacuum, 7 steps): 2.1 min on 16 vCPUs (AMD EPYC).", "r²SCAN relaxation in a fixed cell, 4 runs (72 atoms, spin-polarised, cell with vacuum): from 7.8 min (8 k-points, 6 steps) to 63 min (12 k-points, 12 steps) on 32 vCPUs, summing to 97 min.", "Together these used 162 vCPU-hours.", "These runs were for 6 cuts of its faces together."]}}